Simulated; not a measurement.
{"formula": "PtAgSb", "space_group": "F-43m", "property": "Bader charges", "method": {"name": "r²SCAN, with Bader's analysis of the density", "program": "our DFT code", "known_error": "In our tests on over 100 crystals, our DFT code's and VASP's mean charges of an element differed by 0.01 e in the median, and by about 0.3 e at most, in perchlorates, where our DFT code's match a calculation with all the electrons."}, "notes": ["A Bader charge is not an oxidation state: in a salt it's usually smaller, and in an alloy it also counts how the atoms share the space.", "Our own script averages the atoms' charges, and gives any maximum of the density on a bond between two like atoms of a non-metal or metalloid to those atoms.", "Electrons between the atoms, as in an electride, count as an atom's unless the density has a maximum there.", "The values leave out spin–orbit coupling."], "values": {"mean_charges_e": {"Pt": -0.76, "Ag": 0.16, "Sb": 0.6}, "mean_basin_volumes_Å3": {"Pt": 21.7, "Ag": 18.6, "Sb": 22.7}}, "structure": {"cell": {"a": 6.315}, "sites": [["Pt", "4a", 0, 0, 0], ["Ag", "4c", 0.25, 0.25, 0.25], ["Sb", "4d", 0.75, 0.75, 0.75]], "relaxed_in": "r²SCAN", "starting_structure": "a calculated one from the Alexandria database"}, "ground_state": {"method": "r²SCAN", "program": "our DFT code", "energy_above_hull_meV_per_atom": 100, "magnetic_order": "none"}, "run_times": {"this_property": ["Our DFT code, r²SCAN single point with Bader charges (3 atoms, 15×15×15 k-mesh): 16 s on 4 vCPUs (Intel Xeon)."]}}